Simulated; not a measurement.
{"property": "binding energies and charge levels of a defect pair", "host": "wurtzite GaN", "formula": "GaN", "space_group": "P6_3mc", "defect": "Li on a site of Ga next to Zn on a site of Ga", "symbol": "Li_Ga–Zn_Ga", "method": "The defects' values and the gaps are calculated by DFT, and not measured. The main ones are the hybrid HSE06's, with r²SCAN's beside them where those were obtained. The program is the DFT code (and for some runs version 0.2.0), a plane-wave PAW code, at 420 eV, with one mean-value k-point in each supercell. In every functional the cell is held at r²SCAN's lattice, and the host's sites and the distances between them are r²SCAN's. At each charge r²SCAN relaxed many starts in the small cell (sites, bonds made or broken, spins and random moves), and the best of those in the main cell. HSE06 then relaxed the best few at the charges that might be stable, with further starts where a carrier might settle on one atom. Charged cells have Kumagai and Oba's correction (Phys. Rev. B 89, 195205), by our own code, with the static permittivity. Band edges are the perfect crystal's in the same functional, a hybrid's from a coarse mesh plus r²SCAN's change to a fine one, and they aren't shifted to the measured gap. As a check of the size, r²SCAN's lowest structures were relaxed again in the large cell. There is no spin–orbit coupling, dispersion term or vibrational energy. Each run's spin is collinear and fixed. Open shells with no net spin were tried only on dangling bonds in a covalent crystal, or where some moments had turned over by themselves. Holes on separate anions were mostly tried only with parallel spins, so their net spin is undecided.", "known_error": "Against 60 measured levels of pairs, most of them in Si and none a deep one in an oxide, this method's HSE06 missed by 0.09 eV on average and by at most 0.42, so close levels or spins may be in the wrong order, and 14 of the 60 came out metastable or at or beyond a band's edge. Against 18 measured binding energies HSE06 missed by 0.21 eV on average and by at most 0.74, nearly always binding too strongly. Other functionals' values weren't checked against measurements. Levels in wide-gap oxides and nitrides are probably less sure, since they move with the share of exact exchange. The large cell moved about 95% of r²SCAN's levels and bindings by 0.09 eV or less, though it tends to move a layered host's further. Searching 61 defects again, with three times the random moves, found a lower state in HSE06 for 5 of them, by 0.2 to 0.5 eV, and at 7 of 183 stable charges.", "definitions": "The two parts are nearest neighbours of their kinds of site, and an interstitial lies beside its partner or on an atom beside it. A binding energy is the separate parts' energy less the pair's, so it's positive where they attract. At a fixed charge the parts share it in the cheapest way that their counted states allow, which may leave a hole (h⁺) or an electron (e⁻) to the crystal. At a given Fermi level each has its own stable charge, and electrons come and go at that level. A neutral defect is the lowest of its neutral state and its charged ones with their carriers given to the crystal, at the band's edge or self-trapped. Each charge has the lowest sites, shape and spin that were found for it, so a level may join states on unlike sites. Levels are thermodynamic. Stable charges, structures and unlabelled values are HSE06's. A level at or just beyond an edge is of a localised state, and may lie inside the real gap, above all where HSE06's is too narrow. Another functional's values are for the same charges, from its own valence band, and may lie outside its own gap. They're left out where no such state was obtained in it, or its lowest isn't counted. A state isn't counted if a carrier has over 30% of its weight spread on the far half of the atoms, so shallow, hydrogen-like levels are missing, and such a donor or acceptor shows as charged across the gap. Nor is one in which the host breaks down at an extreme charge, by joining its anions with more holes than the parts bring or by further atoms leaving their sites, though most that have a milder charge's shape do count, as do most pairs with v_O at +2. Such states weren't searched in full. A state's energy is its cell's less the perfect cell's, with its electrons exchanged at the valence band's top and no reservoir for its atoms. Its nearest atoms are in Å from its middle. An atom's moment is the spin in its share of the cell, which can be a neighbour's dangling bond's. A small v is a vacancy.", "notes_with_values_in_HSE06_unless_they_name_another_method": ["Some of these results are doubtful; see the notes after them."], "band_gap_eV": {"HSE06": 3.2, "r2SCAN": 2.35}, "binding_energies": {"at_fixed_charge": [{"reaction": "Li_Ga(+1) + Zn_Ga(0) → Li_Ga–Zn_Ga(+1)", "binding_eV": {"HSE06": 1.49, "r2SCAN": 0.23}}, {"reaction": "Li_Ga(0) + Zn_Ga(0) → Li_Ga–Zn_Ga(0)", "binding_eV": {"HSE06": 0.96, "r2SCAN": 0.19, "r2SCAN_in_the_large_cell": 0.26}}, {"reaction": "Li_Ga(0) + Zn_Ga(-1) → Li_Ga–Zn_Ga(-1)", "binding_eV": {"HSE06": 0.29, "r2SCAN": 0.2, "r2SCAN_in_the_large_cell": 0.23}}, {"reaction": "Li_Ga(-1) + Zn_Ga(-1) → Li_Ga–Zn_Ga(-2)", "binding_eV": {"HSE06": -0.15, "r2SCAN": -0.14, "r2SCAN_in_the_large_cell": -0.14}}, {"reaction": "Li_Ga(-2) + Zn_Ga(-1) → Li_Ga–Zn_Ga(-3)", "binding_eV": {"HSE06": -0.98, "r2SCAN": -0.97, "r2SCAN_in_the_large_cell": -0.96}}], "by_fermi_level_in_HSE06": [{"fermi_level": "the valence band's top", "reaction": "Li_Ga(+1) + Zn_Ga(0) → Li_Ga–Zn_Ga(+1)", "doubt": "Undecided, since in HSE06 it would move by +0.3 eV with the rearranged states that aren't counted.", "binding_eV": {"HSE06": 1.49}}, {"fermi_level": "mid-gap", "reaction": "Li_Ga(-2) + Zn_Ga(-1) → Li_Ga–Zn_Ga(-2) + e⁻", "binding_eV": {"HSE06": -0.57}}, {"fermi_level": "the conduction band's bottom", "reaction": "Li_Ga(-2) + Zn_Ga(-1) → Li_Ga–Zn_Ga(-3)", "binding_eV": {"HSE06": -0.98}}], "between_neutral_defects_in_HSE06": {"binding_eV": {"HSE06": 0.96}, "with_their_carriers_in_the_crystal": []}, "further_apart_in_r2SCAN": {"charge": -3, "about": "Some pairings beyond nearest neighbours, on the nearest pair's kinds of site, each relaxed once at its spin, with no search. A negative energy means that it's bound more strongly.", "pairings": [{"sites_apart_Å": 4.5, "energy_above_the_nearest_pair_eV": {"r2SCAN": -0.39}}, {"sites_apart_Å": 4.5, "energy_above_the_nearest_pair_eV": {"r2SCAN": -0.38}}, {"sites_apart_Å": 4.5, "energy_above_the_nearest_pair_eV": {"r2SCAN": -0.36}}]}}, "stable_charges_in_HSE06": [1, 0, -1, -2, -3], "charge_transition_levels": [{"transition": "(+1/0)", "above_valence_band_eV": {"HSE06": 0.58, "r2SCAN": -0.11}, "below_conduction_band_in_HSE06_eV": 2.62}, {"transition": "(0/-1)", "above_valence_band_eV": {"HSE06": 1.01, "r2SCAN": 0.19, "r2SCAN_in_the_large_cell": 0.23}, "below_conduction_band_in_HSE06_eV": 2.19}, {"transition": "(-1/-2)", "above_valence_band_eV": {"HSE06": 1.03, "r2SCAN": 0.61, "r2SCAN_in_the_large_cell": 0.6}, "below_conduction_band_in_HSE06_eV": 2.17}, {"transition": "(-2/-3)", "above_valence_band_eV": {"HSE06": 2.01, "r2SCAN": 1.55, "r2SCAN_in_the_large_cell": 1.54}, "below_conduction_band_in_HSE06_eV": 1.19}], "parts_alone": {"Li_Ga": {"stable_charges_in_HSE06": [1, 0, -1, -2], "charge_transition_levels": [{"transition": "(+1/0)", "above_valence_band_eV": {"HSE06": 0.05, "r2SCAN": -0.15, "r2SCAN_in_the_large_cell": -0.08}, "below_conduction_band_in_HSE06_eV": 3.15}, {"transition": "(0/-1)", "above_valence_band_eV": {"HSE06": 0.59, "r2SCAN": 0.26, "r2SCAN_in_the_large_cell": 0.24}, "below_conduction_band_in_HSE06_eV": 2.61}, {"transition": "(-1/-2)", "above_valence_band_eV": {"HSE06": 1.17, "r2SCAN": 0.72, "r2SCAN_in_the_large_cell": 0.72}, "below_conduction_band_in_HSE06_eV": 2.03}]}, "Zn_Ga": {"stable_charges_in_HSE06": [0, -1], "charge_transition_levels": [{"transition": "(0/-1)", "above_valence_band_eV": {"HSE06": 0.34, "r2SCAN": 0.2, "r2SCAN_in_the_large_cell": 0.19}, "below_conduction_band_in_HSE06_eV": 2.86}]}}, "states": [{"method": "HSE06", "charge": 3, "stable_for_fermi_levels_eV": null, "net_spin_μB": 0, "structure": "One Li lies on a 4-fold site of Ga, with 4 N at 2.00 to 2.23 Å. One Zn lies on a 4-fold site of Ga, with 4 N at 1.92 to 2.03 Å. Those two atoms are 3.17 Å apart.", "energy_eV": {"HSE06": 4052.484}, "of_which_Kumagai_Oba_correction_eV": 0.527}, {"method": "HSE06", "charge": 2, "stable_for_fermi_levels_eV": null, "net_spin_μB": 3, "structure": "One Li lies 0.41 Å from a 4-fold site of Ga, with 4 N at 1.96 to 2.03 Å. One Zn lies 0.32 Å from a 4-fold site of Ga, with 3 N at 1.93 to 1.95 Å. Those two atoms are 3.34 Å apart. Of the host's other atoms, these have drawn together: N–N from 3.18 to 1.37 Å. Of the host's other atoms, these have drawn apart: N–Ga from 1.95 to 3.24 Å. Its largest moments, in μB, are 0.74 on N, 0.73 on N, 0.42 on N, 0.41 on N and 0.18 on Li.", "energy_eV": {"HSE06": 4050.046}, "of_which_Kumagai_Oba_correction_eV": 0.422}, {"method": "HSE06", "charge": 1, "stable_for_fermi_levels_eV": [0.0, 0.58], "net_spin_μB": 2, "structure": "One N lies between the sites, with 1 N at 1.26 Å, 1 Li at 1.97 Å and 2 Ga at 2.16 to 2.19 Å. One Li lies 0.42 Å from a 4-fold site of Ga, with 4 N at 1.86 to 2.02 Å. One Zn lies 0.33 Å from a 4-fold site of Ga, with 3 N at 1.94 to 1.95 Å. A 4-fold site of N is empty, 1.06 Å from the N, 2.17 Å from the Li and 2.27 Å from the Zn. Of the host's other atoms, these have drawn apart: N–Ga from 1.95 to 3.28 Å. Its largest moments, in μB, are 0.76 on N and 0.72 on N.", "energy_eV": {"HSE06": 4049.285}, "of_which_Kumagai_Oba_correction_eV": 0.048, "nearest_atoms": ["N -0.82 -0.81 -0.56", "Li -1.36 0.75 0.52", "Zn 2.01 0.58 0.40", "N -2.08 -0.81 -0.56", "N -1.41 2.37 -0.40", "N -1.42 0.43 2.36", "N 1.75 2.33 -0.39", "N 1.76 0.40 2.32", "N 3.40 -0.55 -0.38", "Ga 0.11 -2.55 0.33", "Ga 0.11 -0.52 -2.52", "N -1.42 -3.45 -0.38"], "next_state_found": {"method": "HSE06", "higher_by_eV": {"HSE06": 0.43}, "net_spin_μB": 2, "structure": "One N lies between the sites, with 1 N at 1.37 Å, 1 Li at 1.96 Å and 2 Ga at 2.01 to 2.02 Å. One Li lies 0.34 Å from a 4-fold site of Ga, with 4 N at 1.86 to 2.05 Å. One Zn lies 0.32 Å from a 4-fold site of Ga, with 3 N at 1.94 Å. A 4-fold site of N is empty, 1.01 Å from the N, 2.10 Å from the Li and 2.26 Å from the Zn. Of the host's other atoms, these have drawn apart: N–Ga from 1.95 to 3.27 Å. Its largest moments, in μB, are 0.76 on N, 0.42 on N, 0.41 on N and 0.11 on Li."}}, {"method": "HSE06", "charge": 0, "stable_for_fermi_levels_eV": [0.58, 1.01], "net_spin_μB": 1, "structure": "One N lies between the sites, with 1 N at 1.37 Å, 1 Li at 1.99 Å and 2 Ga at 2.00 to 2.01 Å. One Li lies 0.34 Å from a 4-fold site of Ga, with 4 N at 1.89 to 2.03 Å. One Zn lies 0.31 Å from a 4-fold site of Ga, with 3 N at 1.94 to 1.95 Å. A 4-fold site of N is empty, 1.02 Å from the N, 2.12 Å from the Li and 2.25 Å from the Zn. Of the host's other atoms, these have drawn apart: N–Ga from 1.95 to 3.27 Å. Its largest moments, in μB, are 0.42 on N and 0.41 on N.", "energy_eV": {"HSE06": 4049.867}, "of_which_Kumagai_Oba_correction_eV": 0, "nearest_atoms": ["N -0.76 -0.84 -0.59", "Li -1.38 0.71 0.49", "Zn 1.99 0.60 0.42", "N -2.13 -0.83 -0.58", "N -1.42 2.39 -0.38", "N -1.43 0.45 2.37", "N 1.74 2.36 -0.36", "N 1.74 0.42 2.34", "N 3.38 -0.52 -0.35", "Ga 0.05 -2.42 0.32", "Ga 0.06 -0.47 -2.38", "N -1.43 -3.45 -0.34"], "next_state_found": {"method": "HSE06", "higher_by_eV": {"HSE06": 0.61}, "net_spin_μB": 3, "structure": "One Li lies on a 4-fold site of Ga, with 4 N at 1.96 to 2.23 Å. One Zn lies on a 4-fold site of Ga, with 4 N at 1.99 to 2.02 Å. Those two atoms are 3.17 Å apart. Its largest moments, in μB, are 0.76 on N, 0.74 on N, 0.72 on N, 0.12 on Li, 0.10 on N and 0.10 on N."}}, {"method": "HSE06", "charge": -1, "stable_for_fermi_levels_eV": [1.01, 1.03], "net_spin_μB": 2, "structure": "One Li lies on a 4-fold site of Ga, with 4 N at 1.94 to 2.28 Å. One Zn lies on a 4-fold site of Ga, with 4 N at 2.00 to 2.03 Å. Those two atoms are 3.30 Å apart. Its largest moments, in μB, are 0.78 on N and 0.76 on N.", "energy_eV": {"HSE06": 4050.877}, "of_which_Kumagai_Oba_correction_eV": 0.275, "nearest_atoms": ["Li 0.86 -0.50 -1.31", "Zn -0.86 0.50 1.31", "N 0.76 -2.34 -1.90", "N 2.41 0.51 -1.90", "N 0.83 -0.48 0.87", "N -2.48 -0.49 0.68", "N -0.81 2.40 0.68", "N -0.81 0.47 3.35", "N -1.02 0.59 -1.97"], "next_state_found": {"method": "HSE06", "higher_by_eV": {"HSE06": 0.04}, "net_spin_μB": 2, "structure": "One Li lies on a 4-fold site of Ga, with 4 N at 1.92 to 2.34 Å. One Zn lies on a 4-fold site of Ga, with 4 N at 1.99 to 2.03 Å. Those two atoms are 3.23 Å apart. Its largest moments, in μB, are 0.77 on N and 0.75 on N."}}, {"method": "HSE06", "charge": -2, "stable_for_fermi_levels_eV": [1.03, 2.01], "net_spin_μB": 1, "structure": "One Li lies on a 4-fold site of Ga, with 4 N at 1.97 to 2.29 Å. One Zn lies on a 4-fold site of Ga, with 4 N at 1.98 to 2.03 Å. Those two atoms are 3.26 Å apart. Its largest moments, in μB, are 0.78 on N.", "energy_eV": {"HSE06": 4051.903}, "of_which_Kumagai_Oba_correction_eV": 0.876, "nearest_atoms": ["Li -0.83 0.48 1.31", "Zn 0.83 -0.48 -1.31", "N -2.37 -0.55 0.64", "N -0.70 2.33 0.64", "N -0.79 0.46 -1.96", "N 1.06 -0.61 0.66", "N -0.70 0.40 3.32", "N 2.53 0.45 -1.95", "N 0.88 -2.41 -1.95"], "next_state_found": {"method": "HSE06", "higher_by_eV": {"HSE06": 0.5}, "net_spin_μB": 1, "structure": "One Li lies on a 4-fold site of Ga, with 4 N at 1.92 to 2.40 Å. One Zn lies on a 4-fold site of Ga, with 4 N at 1.96 to 2.05 Å. Those two atoms are 3.14 Å apart. Its largest moments, in μB, are 0.76 on N."}}, {"method": "HSE06", "charge": -3, "stable_for_fermi_levels_eV": [2.01, 3.2], "net_spin_μB": 0, "structure": "One Li lies on a 4-fold site of Ga, with 4 N at 1.98 to 2.06 Å. One Zn lies on a 4-fold site of Ga, with 4 N at 1.96 to 2.06 Å. Those two atoms are 3.10 Å apart.", "energy_eV": {"HSE06": 4053.912}, "of_which_Kumagai_Oba_correction_eV": 1.833, "nearest_atoms": ["Li -0.78 0.45 1.26", "Zn 0.78 -0.45 -1.26", "N 0.86 -0.50 0.69", "N -0.86 0.50 -2.00", "N -2.47 -0.51 0.60", "N -0.79 2.39 0.60", "N 0.80 -2.38 -2.00", "N 2.46 0.50 -2.00", "N -0.80 0.46 3.32"]}], "search": {"charges_tried": [-5, -4, -3, -2, -1, 0, 1, 2, 3, 4, 5], "r2SCAN_relaxations_in_the_small_cell": 475, "r2SCAN_relaxations_in_the_main_cell": 50, "HSE06_relaxations": 41}, "host_crystal": {"lattice": "relaxed in r²SCAN", "primitive_cell_Å": ["3.1830 0.0000 0.0000", "-1.5915 2.7566 0.0000", "0.0000 0.0000 5.1833"], "atoms_Å": ["Ga 0.0000 1.8377 0.0001", "Ga 1.5915 0.9189 2.5917", "N 0.0000 1.8377 1.9530", "N 1.5915 0.9189 4.5447"], "static_permittivity_in_r2SCAN_xx_yy_zz": [9.6, 9.6, 10.6], "supercells": {"small": {"atoms": 72, "nearest_image_Å": 9.9}, "main": {"atoms": 156, "nearest_image_Å": 12.6, "matrix": [[3, -1, 1], [-2, -3, 2], [1, -2, -2]], "k_point": [0.23, 0.27, 0.25]}, "large": {"atoms": 312, "nearest_image_Å": 16.4}}}, "notes_on_the_results": {"notes_with_values_in_HSE06_unless_they_name_another_method": ["Li_Ga–Zn_Ga(+1) has more of the host's atoms off their sites than at -3, so its further carriers may be held by the rearranged host as much as by the defect.", "Li_Ga–Zn_Ga(+1) wasn't searched in full, and its shape wasn't carried to further charges.", "Li_Ga–Zn_Ga(0) has more of the host's atoms off their sites than at -3, so its further carriers may be held by the rearranged host as much as by the defect.", "Li_Ga–Zn_Ga(+2) has a state in which atoms of the host have joined or left their sites to take the further holes, which isn't counted. It would lie under the less positive charges for a Fermi level below 0.62 eV.", "Li_Ga–Zn_Ga(+3) has a state in which atoms of the host have joined or left their sites to take the further holes, which isn't counted. It would lie under the less positive charges for a Fermi level below 0.48 eV.", "Li_Ga(+1) has another spin within 0.1 eV, so its spin is undecided.", "Li_Ga(+3) has a state in which atoms of the host have joined or left their sites to take the further holes, which isn't counted. It would lie under the less positive charges for a Fermi level below 0.22 eV.", "Li_Ga(+4) has a state in which atoms of the host have joined or left their sites to take the further holes, which isn't counted. It would lie under the less positive charges for a Fermi level below 0.18 eV."]}, "run_times": ["search of many r²SCAN relaxations, four at a time, in the small cell, 15 runs (72 atoms): 482 to 1,607 s each on 16 vCPUs (AMD EPYC, Intel Xeon).", "r²SCAN relaxation, in the main cell, 55 runs: 49 to 481 s each on 8 vCPUs (AMD EPYC, Intel Xeon).", "HSE06 band edges, in the primitive cell (4 atoms): 11 s on 32 vCPUs (AMD EPYC).", "r²SCAN band edges, in the primitive cell, 2 runs (4 atoms): 6 to 9 s each on 32 vCPUs (AMD EPYC).", "HSE06 relaxation, in the main cell, 42 runs: 6 to 25 s each on one H100.", "r²SCAN relaxation, in the large cell: 58 s on 32 vCPUs (AMD EPYC).", "r²SCAN relaxation, in the large cell, 5 runs: 6 to 13 s each on one H100."]}